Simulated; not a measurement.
{"formula": "Zn4TeSe2S", "space_group": "I-42m", "property": "lattice thermal conductivity", "of": {"temperature_K": 600}, "method": {"name": "the phonons' Boltzmann equation with three-phonon, four-phonon and isotope scattering, and wave-like tunnelling between branches, on forces from r²SCAN", "program": "The DFT code, phono3py 4.13 and FourPhonon 1.3, with our own scripts for the force constants", "known_error": "In our test of r²SCAN near 300 K on 44 crystals that are bonded in three dimensions, it lay typically 13% above single crystals' measured values and 50% above polycrystals', and one in ten was off by a factor of 2."}, "notes": ["Te and Se are ordered here on sites with like surroundings, over which a real sample may mix them at random. The conductivity is the ordered model's. Scattering by disorder is left out, so the disordered alloy's may be several times lower, above all where it mixes unlike masses.", "The conductivity is a mean over directions, for the perfect lattice as it is at 0 K, whether or not that survives to this temperature.", "The force constants were fitted to the forces in 140 randomly displaced supercells, with Born charges found by perturbation theory with r²SCAN.", "The strongest bonds set the cubic forces' share, which says little of a loosely held atom.", "The carriers' medians are weighted by the heat that each mode carries, and that of the free path needn't be the product of the other two. These medians follow whichever modes still carry the heat, so more scattering can raise them.", "Branches are counted from the lowest at each wavevector.", "The phonons' mesh has 1,210 wavevectors, and a listed mode's share of the heat is that of all its equivalent wavevectors together. The modes nearest Γ also stand for the longer waves that the mesh misses, so their shares, and those of the lowest frequencies, depend on the mesh. The four-phonon rates are sampled at random, so the lifetime and share of a mode that is scattered mostly that way can be far off.", "Tunnelling between branches is in the conductivity, and is left out of the shares of the heat and of the medians.", "The grains' walls are taken to scatter every phonon. The values by axis within one grain have the bulk crystal's tunnelling.", "Wavevectors q are in the reciprocal axes of the conventional cell.", "The values leave out spin–orbit coupling.", "The remaining notes are on the crystal's structure and ground state.", "The gap in r²SCAN is typically 20 to 30% too narrow, by our tests.", "With spin–orbit coupling a gap in r²SCAN is usually too narrow, so it needn't be nearer the real one than the gap without."], "structure": {"cell": {"a": 5.711, "c": 11.396}, "sites": [["Zn", "8i", 0.2302, 0.2302, 0.3737], ["Te", "2a", 0, 0, 0], ["Se", "4d", 0, 0.5, 0.25], ["S", "2b", 0, 0, 0.5]], "relaxed_in": "r²SCAN", "starting_structure": "a calculated one from the Alexandria database"}, "values": {"conductivity_W_per_m_K": 5.6, "conductivity_by_axis_W_per_m_K": {"a": 5.5, "b": 5.5, "c": 5.7}, "isotopically_pure_conductivity_W_per_m_K": 5.6, "conductivity_in_100_nm_grains_W_per_m_K": 3.1, "conductivity_by_axis_within_one_100_nm_grain_W_per_m_K": {"a": 3.1, "b": 3.1, "c": 3.0}, "frequency_below_which_heat_is_carried_in_100_nm_grains_cm-1": {"50%": 50, "90%": 113}, "percent_of_heat_by_the_lowest_three_branches_in_100_nm_grains": 73, "lattice_thermal_diffusivity_mm2_per_s": 3.2, "isochoric_heat_capacity_MJ_per_m3_K": 1.76, "heat_carriers": {"median_free_path_nm": 83, "median_speed_km_per_s": 2.3, "median_lifetime_ps": 31, "percent_of_heat_capacity_that_carries_half_the_heat": 0.85}, "frequency_below_which_heat_is_carried_cm-1": {"50%": 39, "90%": 84}, "percent_of_heat_by_frequency_cm-1": {"0 to 20": 13, "20 to 40": 39, "40 to 60": 30, "60 to 80": 7, "80 to 100": 3, "100 to 120": 3, "over 120": 5}, "percent_of_heat_by_branch": {"1": 35, "2": 24, "3": 25, "4": 1, "5": 2, "6": 2, "7 to 24": 10}, "modes_that_carry_the_most_heat": [{"branch": 3, "at": "q = (1/11, 0, 1/5)", "equivalent_wavevectors": 8, "frequency_cm-1": 36, "speed_km_per_s": 4.4, "lifetime_ps": 59, "percent_of_heat": 4.9}, {"branch": 3, "at": "q = (1/11, 0, 0)", "equivalent_wavevectors": 4, "frequency_cm-1": 22, "speed_km_per_s": 4.1, "lifetime_ps": 98, "percent_of_heat": 3.9}, {"branch": 1, "at": "q = (1/11, 0, 0)", "equivalent_wavevectors": 4, "frequency_cm-1": 14, "speed_km_per_s": 2.6, "lifetime_ps": 200, "percent_of_heat": 3.3}, {"branch": 3, "at": "q = (0, 0, 1/5)", "equivalent_wavevectors": 2, "frequency_cm-1": 24, "speed_km_per_s": 4.1, "lifetime_ps": 120, "percent_of_heat": 2.8}, {"branch": 1, "at": "q = (1/11, 0, 1/5)", "equivalent_wavevectors": 8, "frequency_cm-1": 15, "speed_km_per_s": 1.9, "lifetime_ps": 170, "percent_of_heat": 2.6}, {"branch": 3, "at": "q = (1/11, 1/11, 0)", "equivalent_wavevectors": 4, "frequency_cm-1": 33, "speed_km_per_s": 4.3, "lifetime_ps": 57, "percent_of_heat": 2.2}, {"branch": 2, "at": "q = (1/11, 0, 0)", "equivalent_wavevectors": 4, "frequency_cm-1": 15, "speed_km_per_s": 2.7, "lifetime_ps": 110, "percent_of_heat": 2.0}, {"branch": 3, "at": "q = (1/11, 1/11, 1/5)", "equivalent_wavevectors": 8, "frequency_cm-1": 45, "speed_km_per_s": 4.5, "lifetime_ps": 23, "percent_of_heat": 1.8}], "heat_capacity_weighted_anharmonic_linewidth_percent_of_frequency": 3.1, "that_linewidth_without_four_phonon_scattering_percent": 1.8, "cubic_forces_at_classical_thermal_displacements_percent_of_harmonic": 30, "four_phonon_percent_of_heat_carrying_phonons_scattering": 24, "tunnelling_percent_of_conductivity": 3}, "ground_state": {"method": "r²SCAN", "program": "dft", "energy_above_hull_meV_per_atom": 22, "magnetic_order": "none"}, "notes_on_the_results": {"notes": ["The conductivity would be 35% higher without four-phonon scattering, and 1% lower in the relaxation-time approximation.", "Our own correction for the longest sound waves, which phono3py's mesh samples poorly, gives 12% of the conductivity.", "Tunnelling isn't calculated again for the mean values without four-phonon scattering, with one isotope of each element and in grains, but is held at 0.17 W/(m K).", "By the fitted force constants, the lowest optical mode at Γ is 71 cm⁻¹, moving the atoms mostly perpendicular to c, with 58% of its kinetic energy on Zn, 24% on Te and 17% on Se; and the lowest mode of the waves that double the cell, at q = (1/2, 1/2, 0), is 53 cm⁻¹, with 46% of its kinetic energy on Zn, 31% on Te and 23% on Se.", "A separate calculation of its harmonic spectrum, by frozen waves, found no imaginary mode at its own wavevectors."]}, "run_times": {"this_property": ["Drawing of randomly displaced supercells: 2 s on 4 vCPUs (Intel Xeon).", "r²SCAN single point, 80 runs: from 9 s (32 atoms, 12 k-points) to 25 s (40 atoms, 12 k-points) on 16 vCPUs (AMD EPYC), summing to 19 min.", "r²SCAN single point, 64 runs: from 15 s (24 atoms, 9 k-points) to 36 s (32 atoms, 9 k-points) on 4 vCPUs (AMD EPYC), summing to 28 min.", "r²SCAN DFPT permittivity and Born charges with their ground state (8 atoms, 75 k-points, 7×7×7 k-mesh for the density and further k-points of its own for the field's response): 89 s on 4 vCPUs (AMD EPYC).", "phono3py and FourPhonon, phonon Boltzmann transport with three-phonon scattering and randomly sampled four-phonon processes, after a fit of force constants to given forces (8 atoms, 1,210 three-phonon q-points): 2.8 min on 16 vCPUs (AMD EPYC).", "Together these used 7.8 vCPU-hours."]}}